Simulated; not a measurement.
{"formula": "Sc2Ge", "space_group": "P4/nmm", "property": "magnetic ground state among collinear orders", "method": {"name": "r²SCAN", "program": "dft", "known_error": "On metals with no moment on V to Ni or in an f shell in our tests, it told rightly whether a magnet has a net moment or is an antiferromagnet in 4 of 7, gave moments to 7 of 18 that have no magnetic order, and made weak magnets' moments several times too large. Its competing phases and elements may have used one too. Put on one zero, their energies agreed within 0.13 meV per atom in nine of ten, but about one magnetic run in fifty ended in another state."}, "notes": ["The moments are spins alone, and a site's is that within a sphere whose radius is about 0.4 of its atom's shortest bond.", "A label such as Sc1 counts that element's sites, in the structure's order.", "The polarisation is averaged over about 0.1 eV."], "caution": "Some of these results are doubtful; see the notes after them.", "values": {"magnetic_order": "ferromagnetic", "kind_of_order_is_decided_in_this_method": false, "net_moment_μB_per_formula_unit": 0.09, "magnetisation_T": 0.017, "site_moments_μB": {"Sc1": 0.06}, "spin_polarisation_at_fermi_level_percent": 12, "list_of_orders": [{"order": "parallel spins", "energy_meV_per_magnetic_atom": 0}, {"order": "no moments", "energy_meV_per_magnetic_atom": 0.9}]}, "structure": {"origin_choice": 2, "cell": {"a": 4.074, "c": 7.458}, "sites": [["Sc", "2a", 0.75, 0.25, 0], ["Sc", "2c", 0.25, 0.25, 0.352], ["Ge", "2c", 0.25, 0.25, 0.7267]], "relaxed_in": "r²SCAN", "starting_structure": "a calculated one from the Alexandria database"}, "ground_state": {"method": "r²SCAN", "program": "dft", "energy_above_hull_meV_per_atom": 57}, "notes_on_the_results": {"notes": ["By their coarse meshes of k-points, the list's energies can be several meV off.", "The magnetic order is undecided, since the lowest states are too close to rank with confidence. The values are for one of them. DFT often gives a metal weak moments that the real one lacks, so this one's may not be real.", "No state is clearly lower than this one, of those found from seven collinear starts. The list's distances and energies, per magnetic atom, are from rougher runs with fewer k-points, on the structure relaxed from parallel spins. With the full k-points, and relaxed only where that promised a gain, the best other state lies 1.2 meV per magnetic atom higher. One rougher run, whose opposed spins are slight within the atomic spheres, ended level with parallel spins, and isn't counted among the other states. The atoms that count as magnetic here are half of the Sc."]}}